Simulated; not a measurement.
{"formula": "BaBiP", "space_group": "Cmcm", "property": "relaxed structure and formation energy", "method": {"name": "r²SCAN+rVV10", "program": "dft"}, "notes": ["A learned potential took the relaxation's first steps, and DFT finished it. No distortion of lower symmetry was looked for, except any that an order of spins or orbitals brings, so the crystal may be unstable against one.", "The values with spin–orbit coupling rest on a further run, with no atom moved. All the others leave it out.", "The hull is built from a list of measured and predicted phases of these elements, in the same method. Most of those were relaxed by a learned potential and then loosely by DFT, which in a few left the potential's cell as it was.", "Without spin–orbit coupling, which lowers free atoms of Tl, Pb, Bi and Po, the cohesive energy is too high.", "The formation energy is relative to bcc Ba, rhombohedral Bi and black P (measured enthalpies usually start from red P or else from white P, which lies higher).", "Our list of phases has no other structure of this formula, so none was compared."], "structure": {"cell": {"a": 4.583, "b": 19.644, "c": 4.246}, "sites": [["Ba", "4c", 0, 0.0944, 0.25], ["Bi", "4c", 0, 0.7464, 0.25], ["P", "4c", 0, 0.473, 0.25]], "relaxed_in": "r²SCAN+rVV10", "before_relaxation": {"source": "a calculated one from the Alexandria database", "space_group": "Cmcm", "cell": {"a": 4.618, "b": 20.021, "c": 4.259}, "sites": [["Ba", "4c", 0, 0.0934, 0.25], ["Bi", "4c", 0, 0.7381, 0.25], ["P", "4c", 0, 0.473, 0.25]]}}, "values": {"formation_energy_eV_per_atom": -0.865, "energy_above_hull_meV_per_atom": 51, "cohesive_energy_eV_per_atom": 3.64, "band_gap_eV": 0.0, "states_at_fermi_level_per_eV_per_atom": null, "unenhanced_sommerfeld_coefficient_mJ_per_K2_per_mol_of_atoms": null, "density_g_per_cm3": 6.56, "volume_Å3_per_atom": 31.86, "magnetic_order": "none", "formation_energy_with_spin_orbit_eV_per_atom": -0.875, "band_gap_with_spin_orbit_eV": 0.0, "states_at_fermi_level_with_spin_orbit_per_eV_per_atom": null, "dimensions_of_bonding": 3, "is_polar": false, "nearest_neighbours_Å": {"P–P": 2.37, "Bi–Bi": 3.13, "Ba–P": 3.31}, "neighbours": {"Ba": "6 P (2 at 3.31 and 4 at 3.39 Å) and 4 Bi (2 at 3.76 and 2 at 3.78 Å)", "Bi": "4 Bi at 3.13 Å and 4 Ba (2 at 3.76 and 2 at 3.78 Å)", "P": "2 P at 2.37 Å (127° apart) and 6 Ba (2 at 3.31 and 4 at 3.39 Å)"}, "lowest_mixture_of_other_formulas": [{"formula": "BaBi2", "space_group": "P2_1/m", "share_of_atoms": 0.5, "formation_energy_eV_per_atom": -0.817, "structure_is_by_analogy": true}, {"formula": "BaP2", "space_group": "P2_1/c", "share_of_atoms": 0.5, "formation_energy_eV_per_atom": -1.016, "structure_is_from": "the Materials Project"}], "energy_above_that_mixture_meV_per_atom": 51}, "notes_on_the_results": {"notes": ["Through its 6 P, Ba shares faces with 4 Ba, edges with 6 Ba, and corners with 4 Ba (Ba–P–Ba 134°). That count leaves out Bi.", "The relaxed crystal is itself among the listed phases, one from Alexandria.", "No moments survive from a start with parallel spins.", "No value is given for the states at the Fermi level or the Sommerfeld coefficient, since the k-mesh may be too coarse for them."], "on_the_method": {"known_error": "On compounds with a large volume per atom in our tests, it missed measured formation enthalpies by 0.06 eV per atom and volumes by 1.7% on average. Its competing phases and elements may have used any of our builds. Put on one zero, their energies agreed within 0.13 meV per atom in nine of ten, but about one magnetic run in fifty ended in another state."}}, "run_times": {"relaxation_and_ground_state": ["The learned potential PET-MAD, first guess at the structure, which DFT may not use (6 atoms): 11 s on 4 vCPUs (AMD EPYC).", "r²SCAN+rVV10 single point, 4 runs (6 atoms): from 8 s (160 k-points, light settings) to 18 s (512 k-points) on 4 vCPUs (AMD EPYC), summing to 51 s.", "r²SCAN+rVV10 relaxation, 2 runs (6 atoms): 13 s (243 k-points, 9 steps) and 14 s (512 k-points, 7 steps) on 16 vCPUs (AMD EPYC).", "r²SCAN+rVV10 single point with band energies (6 atoms, 270 k-points, bands at 216 k-points): 8 s on 16 vCPUs (AMD EPYC).", "r²SCAN+rVV10 single point with density of states (6 atoms, 100 k-points, 800-point k-mesh for the density of states): 7 s on 16 vCPUs (AMD EPYC).", "r²SCAN+rVV10+SOC single point with density of states (6 atoms, 100 k-points, 800-point k-mesh for the density of states): 16 s on 16 vCPUs (AMD EPYC).", "Together these used 20 vCPU-minutes."]}}